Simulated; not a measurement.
{"formula": "Sr2In3Sn2", "space_group": "C2/m", "property": "electric field gradients and quadrupole couplings", "method": {"name": "r²SCAN", "program": "dft", "known_error": "In our tests on 74 crystals, 83 quadrupole couplings of various elements lay typically 10% from the measured ones, and within 25% four times in five, though small ones can be far off."}, "notes": ["The gradients are for atoms at rest. Vzz is the tensor's principal value of largest size. A coupling is the size of eQVzz/h, for the isotope's tabulated quadrupole moment Q (Stone, IAEA, INDC(NDS)-0833, 2021). A site's number counts its element's sites in the structure's order.", "Spin–orbit coupling is left out, which can move the gradients at and beside In and Sn. In our tests it moved some heavy elements' by next to nothing, and Bi's in Bi₂Se₃ by over half.", "The remaining notes are on the crystal's structure and ground state.", "r²SCAN puts grey tin, the reference for Sn, about 0.1 eV per atom too far below white tin, the metal (against the real difference in Mehl et al., arXiv:2010.07168). So a metal's formation energy can be about 0.1 eV too high for each Sn atom, as our fit to measured intermetallics also finds, with a wide scatter. That changes its energy above the hull only where elemental Sn is a competing phase."], "caution": "Some of these results are doubtful; see the notes after them.", "values": {"sites": {"Sr": {"Vzz_1e21_V_per_m2": -1.31, "asymmetry": 0.59, "isotope": "87Sr", "quadrupole_coupling_size_MHz": 9.65, "highest_NQR_line_MHz": 1.56}, "In1": {"Vzz_1e21_V_per_m2": 7.39, "asymmetry": 0.85, "Vzz_axis": "at 51° to its shortest bond (to Sn)", "isotope": "115In", "quadrupole_coupling_size_MHz": 138, "highest_NQR_line_MHz": 21.6}, "In2": {"Vzz_1e21_V_per_m2": 0.81, "asymmetry": 0.2, "Vzz_axis": "at 60° to its shortest bond (to Sn)", "isotope": "115In", "quadrupole_coupling_size_MHz": 15.2, "highest_NQR_line_MHz": 2.52}, "Sn": {"Vzz_1e21_V_per_m2": 11.2, "asymmetry": 0.58}}}, "structure": {"cell": {"a": 11.763, "b": 4.684, "c": 7.838, "beta": 99.94}, "sites": [["Sr", "4i", 0.3831, 0, 0.6851], ["In", "2a", 0, 0, 0], ["In", "4i", 0.3069, 0, 0.1251], ["Sn", "4i", 0.098, 0, 0.6371]], "relaxed_in": "r²SCAN", "starting_structure": "a calculated one from the Alexandria database"}, "ground_state": {"method": "r²SCAN", "program": "dft", "energy_above_hull_meV_per_atom": 97, "magnetic_order": "none"}, "notes_on_the_results": {"notes": ["At In2, a coarser mesh of k-points changes the gradient by 5%.", "By Löwdin's projections, In1's p orbital along the axis of Vzz holds 0.50 electrons, and the two across it 0.65 each on average; In2's p orbital along the axis of Vzz holds 0.64 electrons, and the two across it 0.62 each on average. These counts move charge from anions to cations, so they compare only between sites with like neighbours, and to about 0.03 electron. In our tests an imbalance of under 0.2 electron followed the gradient poorly.", "At Sr and Sn, a coarser mesh of k-points may change the gradient by up to a quarter, or by 0.04 × 10²¹ V/m² where it is small.", "Where the asymmetry is near 1, Vzz's sign and axis say little.", "The remaining notes are on the crystal's structure and ground state.", "Another structure of this formula, one from Alexandria in space group C2/m too but with its atoms arranged differently, lies 54 meV per atom below the crystal."]}, "run_times": {"this_property": ["r²SCAN single point with electric field gradients, 2 runs (7 atoms): 21 s (972 k-points) and 42 s (1,944 k-points) on 16 vCPUs (Intel Xeon).", "r²SCAN single point (7 atoms, 480 k-points): 13 s on 16 vCPUs (Intel Xeon).", "Together these used 20 vCPU-minutes."]}}